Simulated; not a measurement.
{"formula": "MgSnP2", "space_group": "I-42d", "property": "point defect", "of": {"defect": "Sn vacancy"}, "method": {"name": "HSE06 supercell at one k-point, with the atoms held where r²SCAN left them after a search in PBEsol, and corrected for its size", "program": "VASP 6.6.1, with our DFT code for the band gap and the permittivities, and pydefect 0.10.1 for the correction", "known_error": "This sort of defect wasn't checked systematically, but donors' levels deeper than 0.1 eV were 0.3 eV from measured ones on average, and anion vacancies' 0.5 eV."}, "notes": ["Charges from +2 to −4 were calculated, in a supercell of 48 atoms whose images lie 11.0 Å apart. There, at one mean-value k-point, away from Γ, VASP relaxed 44 defect structures with PBEsol, and then, with r²SCAN, the best at each charge that the defect held. A relaxation stops, often at its first step in the second functional, once it is predicted to gain under 4 meV more in the first or 8 meV in the second, and that gain is counted. One that runs out of steps may have up to 50 meV left. The size correction (after Kumagai and Oba) uses a static permittivity of 10.4 to 11.1 by axis.", "VASP then ran HSE06 on six of the defect's structures and on the perfect cell, with the atoms held. Those are the states that were stable in r²SCAN or might become so, and the hybrid hasn't tested any other charge. The valence-band top is the perfect cell's highest level, moved by r²SCAN's step from its k-point to the true top, and the gap of 2.1 eV is HSE06's by our DFT code. These values leave out spin–orbit coupling, which hardly changes the ground state's gap.", "At a charge of −2 or above, the vacancy's holes can bond the anions around it in many ways. So further starting structures brought those anions together, or moved one towards the empty site. The most promising new structures, if any, were also relaxed in r²SCAN, and count where it finds them clearly lower. A still lower one isn't ruled out.", "The remaining notes are on the crystal's structure and ground state.", "The gap in r²SCAN is typically 20 to 30% too narrow, by our tests."], "caution": "Some of these results are doubtful; see the notes after them.", "structure": {"cell": {"a": 5.901, "c": 11.496}, "sites": [["Mg", "4a", 0, 0, 0], ["Sn", "4b", 0, 0, 0.5], ["P", "8d", 0.2537, 0.25, 0.125]], "relaxed_in": "r²SCAN", "starting_structure": "a calculated one from the Materials Project"}, "values": {"host_band_gap_eV": 2.09, "stable_charges": [2, 1, 0], "further_charges_may_be_stable": true, "transition_levels": [{"charges": "+2/+1", "above_valence_band_eV": 0.58, "below_conduction_band_eV": 1.52}, {"charges": "+1/0", "above_valence_band_eV": 0.62, "below_conduction_band_eV": 1.47}]}, "ground_state": {"method": "r²SCAN", "program": "our DFT code", "energy_above_hull_meV_per_atom": 0, "magnetic_order": "none"}, "notes_on_the_results": {"notes": ["As the Fermi level rises through the gap, the defect's charge goes from +2 to +1, then 0. (+2/+1) lies 0.58 eV above the valence-band top and 1.52 eV below the conduction-band bottom. (+1/0) lies 0.62 eV above the valence-band top and 1.47 eV below the conduction-band bottom. No negative state was found to be stable in the gap (though the crossing (0/−2) lies only 0.01 eV inside the conduction band).", "Counting from the valence-band top, the study from r²SCAN's energies, in the same gap, has (+2/+1) at 0.49 eV; (+1/0) at 0.59 eV; (0/−2) at 2.04 eV.", "At a charge of 0, one P atom nearby moves 2.6 Å, into the empty site, and then has 3 P at 2.23 to 2.26 Å. At a charge of +1, with one unpaired electron and 49% of the atoms' spin on one Sn, one P atom nearby moves 2.5 Å, into the empty site, and then has 3 P at 2.24 Å. At a charge of +2, one P atom nearby moves 2.5 Å, into the empty site, and then has 3 P at 2.24 Å.", "At a charge of 0, +1 and +2 it has in effect become P on Sn's site beside a vacancy of P. No barrier to that change was calculated, so a plain vacancy may persist, with other levels. Only the nearest neighbours are listed, so longer bonds may be left out.", "The study in r²SCAN has these doubts, which the hybrid hasn't tested. With the Fermi level at the conduction-band bottom, Mg on Sn's site and a distant vacancy of Mg together cost 1.8 eV less, so there this vacancy may turn into such a pair.", "The charge +1 is stable by only 0.02 eV, which is within this method's error, so it may not be stable at all."]}, "run_times": {"this_property": ["Our DFT code, r²SCAN single point (8 atoms, 75 k-points): 9 s on 4 vCPUs (Intel Xeon Platinum 8488C).", "Our DFT code, HSE06 single point with band energies (8 atoms, 75 k-points, bands at 3 k-points): 26 s on 16 vCPUs (AMD EPYC).", "Our DFT code, r²SCAN single point with band energies (8 atoms, 5×5×5 k-mesh, bands at 4 k-points): 4 s on 4 vCPUs (AMD EPYC 9R45).", "Our DFT code, r²SCAN DFPT Γ-point phonons, permittivity and Born charges with their ground state (8 atoms, 75 k-points, 7×7×7 k-mesh for the density and further k-points of its own for the field's response): 73 s on 4 vCPUs (Intel Xeon 6975P-C).", "pydefect, finite-size charge corrections, 56 runs: 2 to 3 s each on 4 vCPUs, summing to 2.0 min.", "Its runs, timed or not, include those on the perfect crystal, and the semilocal search for the defect's structures."]}}